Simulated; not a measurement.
{"formula": "La2Pd3Zn2", "space_group": "Cmcm", "property": "relaxed structure and formation energy", "method": {"name": "r²SCAN", "program": "dft", "known_error": "On alloys and other crystals with few anions or none in our tests, it missed measured formation enthalpies by 0.05 eV per atom and volumes by 1.5% on average. Its competing phases and elements may have used any of our builds. Put on one zero, their energies agreed within 0.13 meV per atom in nine of ten, but about one magnetic run in fifty ended in another state."}, "notes": ["A learned potential took the relaxation's first steps, and DFT finished it. No distortion of lower symmetry was looked for, except any that an order of spins or orbitals brings, so the crystal may be unstable against one.", "The hull is built from a list of measured and predicted phases of these elements, in the same method. Most of those were relaxed by a learned potential and then loosely by DFT, which in a few left the potential's cell as it was.", "In our tests the cohesive energies of 22 transition metals missed by 0.4 eV per atom on average, and a compound carries its elements' errors in proportion.", "The states at the Fermi level are averaged over about 0.1 eV.", "A label such as La1 counts that element's sites, in the structure's order.", "The formation energy is relative to double hcp La, fcc Pd (ferromagnetic in r²SCAN, unlike the real metal; the moments lower that metal by about 10 meV per Pd atom) and hcp Zn.", "Our list of phases has no other structure of this formula, so none was compared."], "values": {"formation_energy_eV_per_atom": -0.75, "energy_above_hull_meV_per_atom": 9, "cohesive_energy_eV_per_atom": 4.05, "band_gap_eV": 0.0, "states_at_fermi_level_per_eV_per_atom": 0.54, "unenhanced_sommerfeld_coefficient_mJ_per_K2_per_mol_of_atoms": 1.27, "density_g_per_cm3": 8.22, "volume_Å3_per_atom": 21.01, "magnetic_order": "none", "dimensions_of_bonding": 3, "is_polar": false, "nearest_neighbours_Å": {"Pd–Zn": 2.59, "La–Pd": 3.02}, "neighbours": {"La1": "9 Pd (1 at 3.03, 4 at 3.11 and 4 at 3.54 Å) and 4 Zn at 3.52 Å", "La2": "6 Pd (4 at 3.02 and 2 at 3.09 Å) and 6 Zn (4 at 3.19 and 2 at 3.21 Å)", "Pd1": "6 Zn (4 at 2.59 and 2 at 2.76 Å) and 3 La (1 at 3.03 and 2 at 3.09 Å)", "Pd2": "1 Zn at 2.60 Å, 2 Pd at 2.66 and 2.86 Å and 6 La (2 at 3.02, 2 at 3.11 and 2 at 3.54 Å)", "Zn": "4 Pd (2 at 2.59, 1 at 2.60 and 1 at 2.76 Å), 3 Zn (1 at 2.89 and 2 at 3.06 Å) and 5 La (2 at 3.19, 1 at 3.21 and 2 at 3.52 Å)"}, "lowest_mixture_of_other_formulas": [{"formula": "La6Pd13Zn4", "space_group": "Im-3m", "share_of_atoms": 0.365, "formation_energy_eV_per_atom": -0.825, "structure_is_from": "the Materials Project"}, {"formula": "La3Pd4Zn4", "space_group": "Immm", "share_of_atoms": 0.349, "formation_energy_eV_per_atom": -0.721, "structure_is_from": "the Materials Project"}, {"formula": "LaPdZn", "space_group": "Pnma", "share_of_atoms": 0.286, "formation_energy_eV_per_atom": -0.723, "structure_is_from": "the Materials Project"}], "energy_above_that_mixture_meV_per_atom": 9}, "structure": {"cell": {"a": 4.14, "b": 18.957, "c": 7.496}, "sites": [["La", "4c", 0, 0.0655, 0.25], ["La", "4c", 0, 0.8462, 0.25], ["Pd", "4c", 0, 0.2251, 0.25], ["Pd", "8f", 0, 0.434, 0.0593], ["Zn", "8f", 0, 0.3049, 0.5572]], "relaxed_in": "r²SCAN", "before_relaxation": {"source": "a calculated one from the Alexandria database", "space_group": "Cmcm", "cell": {"a": 4.16, "b": 19.089, "c": 7.546}, "sites": [["La", "4c", 0, 0.064, 0.25], ["La", "4c", 0, 0.8456, 0.25], ["Pd", "4c", 0, 0.2249, 0.25], ["Pd", "8f", 0, 0.4342, 0.0607], ["Zn", "8f", 0, 0.3057, 0.5564]]}}, "notes_on_the_results": {"notes": ["The relaxed crystal is itself among the listed phases, one from Alexandria.", "No lower state came from starting with parallel or opposed spins."]}, "run_times": {"relaxation_and_ground_state": ["The learned potential PET-MAD, first guess at the structure, which DFT may not use (14 atoms): 14 s on 4 vCPUs (AMD EPYC).", "r²SCAN single point, 2 runs (14 atoms): 20 s (36 k-points, spin-polarised) and 22 s (120 k-points, light settings) on 4 vCPUs (AMD EPYC).", "r²SCAN single point, 9 runs: from 12 s (14 atoms, 120 k-points, spin-polarised, light settings) to 28 s (28 atoms, 60 k-points, spin-polarised, light settings) on 16 vCPUs (AMD EPYC), summing to 2.8 min.", "r²SCAN relaxation (14 atoms, 160 k-points, 5 steps): 17 s on 16 vCPUs (AMD EPYC).", "r²SCAN single point with band energies (14 atoms, 200 k-points, bands at 152 k-points): 24 s on 16 vCPUs (AMD EPYC).", "Together these used 59 vCPU-minutes."]}}